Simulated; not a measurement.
{"formula": "Eu2BrClF2", "space_group": "P4mm", "property": "relaxed structure and formation energy", "method": {"name": "r²SCAN", "program": "dft", "known_error": "On oxides and halides in our tests, it missed measured formation enthalpies by 0.07 eV per atom and volumes by 1% on average. Its competing phases and elements may have used any of our builds. Put on one zero, their energies agreed within 0.13 meV per atom in nine of ten, but about one magnetic run in fifty ended in another state."}, "notes": ["A learned potential took the relaxation's first steps, and DFT finished it. No distortion of lower symmetry was looked for, except any that an order of spins or orbitals brings, so the crystal may be unstable against one.", "The hull is built from a list of measured and predicted phases of these elements, in the same method. Most of those were relaxed by a learned potential and then loosely by DFT, which in a few left the potential's cell as it was.", "A label such as Eu1 counts that element's sites, in the structure's order.", "Our list of phases has no other structure of this formula, so none was compared.", "r²SCAN can make the volume of a compound of divalent Eu 5% too small.", "r²SCAN can choose the wrong magnetic order, or give one to a crystal that really has none."], "caution": "Some of these results are doubtful; see the notes after them.", "structure": {"cell": {"a": 4.127, "c": 7.238}, "sites": [["Eu", "1a", 0, 0, 0], ["Eu", "1b", 0.5, 0.5, 0.3911], ["Br", "1a", 0, 0, 0.5595], ["Cl", "1b", 0.5, 0.5, 0.857], ["F", "2c", 0.5, 0, 0.1982]], "relaxed_in": "r²SCAN", "before_relaxation": {"source": "a calculated one, made by putting other elements into a structure from the Materials Project or the Crystallography Open Database and relaxing it with the learned potential PET-OMat", "space_group": "P4mm", "cell": {"a": 4.162, "c": 7.308}, "sites": [["Eu", "1a", 0, 0, 0], ["Eu", "1b", 0.5, 0.5, 0.3924], ["Br", "1a", 0, 0, 0.5602], ["Cl", "1b", 0.5, 0.5, 0.856], ["F", "2c", 0.5, 0, 0.1983]]}}, "values": {"formation_energy_eV_per_atom": -3.386, "energy_above_hull_meV_per_atom": 6, "cohesive_energy_eV_per_atom": 4.84, "band_gap_eV": 1.15, "gap_is_direct": false, "least_direct_gap_eV": 1.19, "density_g_per_cm3": 6.16, "volume_Å3_per_atom": 20.54, "magnetic_order": "ferromagnetic", "kind_of_order_is_decided_in_this_method": false, "net_moment_μB_per_formula_unit": 14.0, "dimensions_of_bonding": 3, "is_polar": true, "nearest_neighbours_Å": {"Eu–F": 2.49, "Eu–Cl": 3.1, "Eu–Br": 3.16}, "neighbours": {"Eu1": "4 F at 2.51 Å, 4 Cl at 3.10 Å and 1 Br at 3.19 Å [1 more Br at 4.05 Å]", "Eu2": "4 F at 2.49 Å, 4 Br at 3.16 Å and 1 Cl at 3.37 Å [1 more Cl at 3.87 Å]", "Br": "5 Eu (4 at 3.16 and 1 at 3.19 Å)", "Cl": "5 Eu (4 at 3.10 and 1 at 3.37 Å)", "F": "4 Eu (2 at 2.49 and 2 at 2.51 Å)"}, "lowest_mixture_of_other_formulas": [{"formula": "EuBrF", "space_group": "P4/nmm", "share_of_atoms": 0.5, "formation_energy_eV_per_atom": -3.282, "structure_is_by_analogy": true}, {"formula": "EuClF", "space_group": "P4/nmm", "share_of_atoms": 0.5, "formation_energy_eV_per_atom": -3.501, "structure_is_from": "the Materials Project"}], "energy_above_that_mixture_meV_per_atom": 6}, "notes_on_the_results": {"notes": ["Another state ties with parallel spins, which are shown by convention.", "Through its 1 Br, 4 Cl and 4 F, Eu1 shares faces with 4 Eu, edges with 8 Eu, and corners with 4 Eu. Through its 4 Br, 1 Cl and 4 F, Eu2 shares faces with 4 Eu, edges with 8 Eu, and corners with 4 Eu.", "The formation energy is relative to distorted bcc Eu (antiferromagnetic in r²SCAN), solid Br₂, Cl₂ molecules and F₂ molecules.", "The relaxed crystal is itself among the listed phases, one from OQMD.", "The magnetic order is undecided, since the lowest states are too close to rank with confidence.", "The gap depends on the order: in r²SCAN and on the same k-points, another state, with opposed spins and no net moment, has a gap that is 0.15 eV wider.", "The band gap is indirect, from A to Γ. Both edges of the gap belong to the majority spin. The least direct gap within one spin lies at Γ. r²SCAN puts europium's filled 4f states too high, so the real gap may be much wider than r²SCAN's."]}, "run_times": {"relaxation_and_ground_state": ["r²SCAN single point, 18 runs (spin-polarised): from 11 s (6 atoms, 72 k-points, light settings) to 55 s (24 atoms, 32 k-points, light settings) on 4 vCPUs, summing to 6.9 min.", "r²SCAN relaxation (6 atoms, 72 k-points, spin-polarised, 5 steps): 24 s on 4 vCPUs (Intel Xeon).", "r²SCAN single point with band energies, 2 runs (6 atoms, 392 k-points, spin-polarised): 36 s (bands at 12 k-points) and 51 s (bands at 66 k-points) on 4 vCPUs (Intel Xeon).", "Together these used 35 vCPU-minutes."]}}